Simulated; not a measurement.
{"formula": "SrY2S4", "space_group": "Pnma", "property": "point defect", "of": {"defect": "N on S's site", "site": ["S", "4c", 0.4763, 0.25, 0.2842]}, "method": {"name": "HSE06 supercell at one k-point, with the atoms held where r²SCAN left them after a search in PBEsol, and corrected for its size", "program": "VASP 6.6.1, with our DFT code for the band gap and the permittivities, and pydefect 0.10.1 for the correction", "known_error": "Only two deep acceptors' levels were checked, which were 0.06 and 0.13 eV deeper than measured."}, "notes": ["Only the nearest neighbours are listed, so longer bonds may be left out.", "The remaining notes are on the crystal's structure and ground state.", "The gap in r²SCAN is typically 20 to 30% too narrow, by our tests."], "caution": "Some of these results are doubtful; see the notes after them.", "structure": {"cell": {"a": 12.039, "b": 3.992, "c": 14.347}, "sites": [["Sr", "4c", 0.2419, 0.25, 0.162], ["Y", "4c", 0.0666, 0.25, 0.3894], ["Y", "4c", 0.0817, 0.25, 0.8994], ["S", "4c", 0.0866, 0.25, 0.578], ["S", "4c", 0.2933, 0.25, 0.8257], ["S", "4c", 0.3707, 0.25, 0.5275], ["S", "4c", 0.4763, 0.25, 0.2842]], "relaxed_in": "r²SCAN", "starting_structure": "a calculated one from the Materials Project"}, "values": {"host_band_gap_eV": 2.76, "stable_charges": null, "transition_levels": [{"charges": "+3/+2", "above_valence_band_eV": 0.32, "below_conduction_band_eV": 2.44}, {"charges": "+2/-1", "above_valence_band_eV": null, "below_conduction_band_eV": null}]}, "ground_state": {"method": "r²SCAN", "program": "our DFT code", "energy_above_hull_meV_per_atom": 0, "magnetic_order": "none"}, "notes_on_the_results": {"notes": ["Charges from +3 to −1 were calculated, in a supercell of 84 atoms whose images lie 12.0 Å apart. There, at one mean-value k-point, away from Γ, VASP relaxed 16 defect structures with PBEsol, and then, with r²SCAN, the best at each charge that the defect held. A relaxation stops, often at its first step in the second functional, once it is predicted to gain under 4 meV more in the first or 8 meV in the second, and that gain is counted. One that runs out of steps may have up to 50 meV left. The size correction (after Kumagai and Oba) uses a static permittivity of 14.5 to 17.0 by axis. Of three sites it is on the one that is lowest at a charge of −1, by 0.07 and 0.29 eV in PBEsol. Its other charges were started only there, and on another site its levels may differ. Of the four sites that S has, only three were calculated.", "VASP then ran HSE06 on five of the defect's structures and on the perfect cell, with the atoms held. Those are the states that were stable in r²SCAN or might become so, and the hybrid hasn't tested any other charge. The valence-band top is the perfect cell's highest level, moved by r²SCAN's step from its k-point to the true top, and the gap of 2.8 eV is HSE06's by our DFT code.", "The study in r²SCAN has these doubts. The closed shell at a charge of +1 came out unstable beside a stable open one, from whose structure it wasn't started. So a lower form or spin of it may have been missed, and its energy and levels aren't settled. The hybrid ran only on its structures, so a level beside a charge of +1 isn't settled here either.", "As the Fermi level rises through the gap, the defect's charge seems to go from +3 to +2, then −1. (+3/+2) lies 0.32 eV above the valence-band top and 2.44 eV below the conduction-band bottom. (+2/−1) isn't settled, and came out 0.66 eV above the valence-band top and 2.10 eV below the conduction-band bottom. It takes more than one electron at once, but there the charge +1 lies 0.04 eV higher and 0 lies 0.10 eV higher, so near that a negative U isn't shown.", "Counting from the valence-band top, the study from r²SCAN's energies, in the same gap, has (+3/+2) at 0.25 eV; (+2/−1) at 0.60 eV. Not all of that study's levels are settled.", "At a charge of −1, it has 3 Y at 2.20 Å and 2 Sr at 3.43 to 3.49 Å, where S had 3 Y at 2.68 to 2.72 Å and 2 Sr at 3.29 to 3.32 Å. At a charge of +2, with one unpaired electron and 71% of the atoms' spin on one N, it has 1 S at 1.68 Å, 2 Y at 2.37 to 2.56 Å and 1 Sr at 3.10 Å, where S had 3 Y at 2.68 to 2.72 Å and 2 Sr at 3.29 to 3.32 Å (of which 1 Sr is now 4.22 Å away and 1 Y is now 4.22 Å away), and lies 1.4 Å off the site, and one S atom has moved 0.7 Å towards the defect's site. At a charge of +3, it has 1 S at 1.64 Å, 2 Y at 2.33 to 2.49 Å and 1 Sr at 2.86 Å, where S had 3 Y at 2.68 to 2.72 Å and 2 Sr at 3.29 to 3.32 Å (of which 1 Sr is now 4.32 Å away and 1 Y is now 4.10 Å away), and lies 1.3 Å off the site, and one S atom has moved 1.5 Å off its site.", "HSE06 often makes so wide a gap too narrow, by a few tenths of an eV or, in the widest, by over 2 eV, so levels may lie further from one edge or both than is given, and one just inside the true gap may be missed."]}, "run_times": {"this_property": ["Our DFT code, r²SCAN single point (28 atoms, 12 k-points): 19 s on 4 vCPUs (AMD EPYC).", "Our DFT code, HSE06 single point (28 atoms, 12 k-points): 1.8 min on 32 vCPUs (AMD EPYC).", "Our DFT code, r²SCAN single point with band energies (28 atoms, 32 k-points, bands at 4 k-points): 11 s on 16 vCPUs (AMD EPYC).", "Our DFT code, r²SCAN DFPT Γ-point phonons, permittivity and Born charges with their ground state (28 atoms, 24 k-points, further k-points of its own for the field's response): 2.8 min on 16 vCPUs (AMD EPYC).", "pydefect, finite-size charge corrections, 30 runs: 2 to 6 s each on 4 vCPUs, summing to 92 s.", "Its runs, timed or not, include those on the perfect crystal, and the semilocal search for the defect's structures."]}}